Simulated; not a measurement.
{"formula": "NbCr2B4", "space_group": "Immm", "property": "Bader charges", "method": {"name": "r²SCAN, with Bader's analysis of the density", "program": "our DFT code", "known_error": "In our tests on over 100 crystals, our DFT code's and VASP's mean charges of an element differed by 0.01 e in the median, and by about 0.3 e at most, in perchlorates, where our DFT code's match a calculation with all the electrons."}, "notes": ["A Bader charge is not an oxidation state: in a salt it's usually smaller, and in an alloy it also counts how the atoms share the space.", "Our own script averages the atoms' charges, and gives any maximum of the density on a bond between two like atoms of a non-metal or metalloid to those atoms.", "Electrons between the atoms, as in an electride, count as an atom's unless the density has a maximum there.", "The remaining notes are on the crystal's structure and ground state.", "r²SCAN puts the magnetic metals Cr, Fe and Co too low in energy beside many of their compounds, so one that has been made can seem unstable, most of all where that element is among its competing phases.", "r²SCAN can give a metal moments that are too large, or that the real one lacks, and can choose the wrong order."], "caution": "The crystal's structure or ground state is in some doubt; see the notes after the results.", "values": {"mean_charges_e": {"Nb": 1.47, "Cr": 0.9, "B": -0.82}, "mean_basin_volumes_Å3": {"Nb": 10.7, "Cr": 9.4, "B": 8.4}}, "structure": {"cell": {"a": 3.019, "b": 3.167, "c": 13.182}, "sites": [["Nb", "2a", 0, 0, 0], ["Cr", "4j", 0.5, 0, 0.187], ["B", "4i", 0, 0, 0.4292], ["B", "4j", 0.5, 0, 0.3572]], "relaxed_in": "r²SCAN", "starting_structure": "a calculated one from the Alexandria database"}, "ground_state": {"method": "r²SCAN", "program": "our DFT code", "energy_above_hull_meV_per_atom": 14, "magnetic_order": "antiferromagnetic"}, "notes_on_the_results": {"notes": ["The remaining notes are on the crystal's structure and ground state.", "In its magnetic order, a distortion strains the crystal by up to 0.3%, which is averaged out in the structure that is given."]}, "run_times": {"this_property": ["Our DFT code, r²SCAN single point with Bader charges (14 atoms, 800 k-points, spin-polarised): 46 s on 16 vCPUs (AMD EPYC)."]}}